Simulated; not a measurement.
{"material": "amorphous La₂Si₂O₇", "defect": "electrons trapped by the film itself, singly and as a closed-shell pair", "method": "These results are calculated by density functional theory, in the hybrid HSE06 unless a key names another functional. The film is modelled by 6 periodic cells, with no surface, which were chosen from 8 for a low energy, a wide gap and few dangling bonds. First the learned potential PET-MAD-S 1.6 quenched them from the melt at about 70 K/ps, with springs to keep hot anions from pairing. r²SCAN then aged each by keeping whichever of over 100 local disturbances lowered it, and r²SCAN+rVV10 relaxed it to zero stress. Plain r²SCAN then relaxed its atoms once more. Each site is one cell, with the deepest trap that was found in it at each charge. A pair can lie elsewhere than a single carrier, or switch several bonds, so U needn't be one trap's. Our plane-wave PAW DFT code relaxed each charge at fixed volume and spin, first in r²SCAN (500 eV) from distorted starts and from the neighbouring charges' structures, and then in HSE06 (450 eV) from the best of those, at Γ. Spin–orbit coupling and zero-point motion are left out. Charged cells have Kumagai and Oba's correction, and vertical levels that of Gake et al., both in our own code, with the film's dielectric constants from perturbation theory in r²SCAN, at Γ in one to three of its cells.", "known_error": "In our tests, mostly on vacancies, H and main-group guests in oxides and nitrides, a site's thermodynamic level in HSE06 moved by 0.05 eV in VASP at the same structures (root mean square), by 0.2 in a cell four times as large, and by 0.2 with 60% more starts, which moved a mean of six sites by 0.1. Most hardly moved, and a few by 1 eV or more. Those starts moved HSE06's vertical levels by 0.4 eV, and formation energies in both HSE06 and r²SCAN by 0.2, apart from two sites in Si₃N₄. Where we compared them, HSE06's gaps of such cells lay from about 1.5 eV under measured ones (SiO₂ and AlN) to about 1 over (Nb₂O₅), so whether a level near an edge is in a real film's gap isn't settled.", "check_against_measurements": "In HSE06, eleven vertical levels in amorphous oxides were 0.9 eV from measured absorption, photoemission and detrapping energies (root mean square), which misses our bar of 0.6, though an absorption also has the attraction that these leave out. The error in a change was 1.2 eV, against 2.1 for predicting none. HSE06's thermodynamic levels in two silicate glasses failed against redox potentials in melts: under 80% of pairs were in order, and changes were worse than predicting none. A melt compensates each charge and these cells don't, and the errors follow the defect's charge, by about 1 eV for each unit.", "definitions": "A level is the Fermi level at which two relaxed charges are equal in energy, whatever barrier lies between them. A vertical level keeps the atoms of its first charge, and has no attraction between electron and hole. Each method's edges are its own highest filled and lowest empty levels of the same cell with nothing added. They can be tail states, and they and the film's own traps can lie on the miscoordinated atoms that a fast quench leaves. U is the level at which a charge gains an electron less that at which it loses one. A carrier counts as spread if under about half of it lies in a sphere of 15 atoms' volume. So small a cell can't hold a shallow, hydrogen-like state. A state with no unpaired electron is spin-restricted. Each method has its own state of each charge, which is the lowest that it found, except that one with a spread carrier has to be 0.7 eV lower to count. Charges that weren't tried can be lower, as the film itself can trap further carriers. A bond is any contact within 0.45 Å of the covalent radii's sum that no third atom bridges at over 80°. An atom's spin or share is that in its Voronoi cell.", "charges_tried": ["0", "−1", "−2"], "site": "1 of 6", "the_host_cells_atoms_by_number_of_bonds_in_r2scan": {"La": {"6": 1, "7": 9, "8": 8, "9": 2}, "O": {"2": 4, "3": 41, "4": 25}, "Si": {"4": 20}}, "structure_before_relaxing_made_from_the_r2scan_host": {"lattice_angstrom": [[11.653, -0.298, -0.091], [-0.302, 11.568, 0.179], [-0.093, 0.178, 11.72]], "positions_angstrom": {"La1": [3.05, 7.36, 1.51], "La2": [6.47, 0.7, 4.07], "La3": [3.47, 11.09, 6.94], "La4": [6.36, 5.7, 11.92], "La5": [8.95, 8.42, 9.09], "La6": [4.01, 3.7, 6.88], "La7": [3.03, 3.12, 10.58], "La8": [7.84, 4.84, 3.77], "La9": [9.63, 1.43, 6.59], "La10": [5.71, 7.01, 6.27], "La11": [9.17, 8.69, 0.76], "La12": [8.57, 8.97, 4.64], "La13": [1.83, 1.69, 4.44], "La14": [5.5, 8.92, 10.52], "La15": [0.8, 5.25, 5.15], "La16": [1.0, 9.19, 10.08], "La17": [8.25, 2.03, 0.75], "La18": [0.55, 9.43, 4.1], "La19": [9.4, 4.16, 9.6], "La20": [11.39, 0.55, 10.9], "O21": [3.84, 5.47, 2.42], "O22": [8.76, 4.33, 6.16], "O23": [4.44, 1.96, 8.68], "O24": [2.73, 4.1, 4.5], "O25": [10.22, 10.45, 3.8], "O26": [8.05, 2.73, 8.0], "O27": [0.82, 5.03, 11.79], "O28": [10.61, 6.12, 10.33], "O29": [3.31, 9.56, 11.32], "O30": [4.71, 10.83, 9.09], "O31": [1.0, 10.98, 5.93], "O32": [3.72, 4.87, 9.14], "O33": [5.69, 11.17, 6.44], "O34": [7.97, -0.02, 8.05], "O35": [0.23, 3.85, 2.39], "O36": [10.78, 2.97, 7.98], "O37": [6.52, 0.99, 10.16], "O38": [7.56, 9.22, 2.39], "O39": [1.23, 7.6, 6.42], "O40": [7.45, 6.61, 2.19], "O41": [8.63, 6.14, 8.18], "O42": [8.06, 11.12, 5.7], "O43": [10.46, 9.49, 10.63], "O44": [6.14, 7.95, 4.11], "O45": [10.28, 7.98, 2.83], "O46": [1.17, 2.32, 9.37], "O47": [5.41, 7.98, 1.34], "O48": [3.39, 6.13, 6.46], "O49": [8.51, 0.49, 2.81], "O50": [10.4, 10.99, 7.6], "O51": [1.55, 3.96, 7.16], "O52": [1.65, 11.4, 3.25], "O53": [1.45, 2.31, 0.5], "O54": [10.66, 6.03, 1.2], "O55": [1.34, 11.13, 11.65], "O56": [3.66, 11.09, 1.59], "O57": [4.09, 11.18, 4.22], "O58": [7.81, 4.11, 11.17], "O59": [0.66, 1.55, 6.87], "O60": [7.17, 2.53, 5.49], "O61": [6.12, 1.41, 1.72], "O62": [10.69, 6.03, 6.61], "O63": [3.95, 0.71, 10.83], "O64": [10.16, -0.5, 1.01], "O65": [0.85, 6.93, 3.27], "O66": [4.82, 3.41, 0.33], "O67": [7.3, 9.07, 7.2], "O68": [8.18, 6.73, 5.61], "O69": [11.04, 1.25, 2.76], "O70": [9.22, 3.16, 2.77], "O71": [10.53, 2.89, 11.73], "O72": [5.28, 4.91, 4.62], "O73": [1.35, 10.97, 8.48], "O74": [6.67, 3.88, 2.0], "O75": [4.08, 6.75, 11.0], "O76": [11.21, 8.07, 8.29], "O77": [10.62, 8.46, 5.73], "O78": [5.19, 7.18, 8.74], "O79": [3.65, 8.7, 6.68], "O80": [7.6, 7.63, 10.94], "O81": [2.58, 7.3, 8.74], "O82": [3.49, 1.66, 5.88], "O83": [9.09, 1.1, 10.24], "O84": [4.41, 2.93, 3.01], "O85": [7.55, 10.25, 10.46], "O86": [6.26, 4.59, 7.09], "O87": [11.2, 2.86, 4.73], "O88": [2.76, 9.1, 3.09], "O89": [10.27, 5.47, 3.82], "O90": [0.98, 7.61, 11.83], "Si91": [9.04, 5.86, 6.67], "Si92": [5.41, 2.85, 1.72], "Si93": [0.38, 3.47, 0.78], "Si94": [0.31, 11.45, 7.35], "Si95": [5.01, 0.74, 9.56], "Si96": [6.53, 7.95, 2.53], "Si97": [10.01, -0.03, 2.56], "Si98": [7.11, 10.66, 6.96], "Si99": [7.39, 3.51, 6.77], "Si100": [7.89, 0.19, 9.69], "Si101": [11.33, 7.54, 6.81], "Si102": [3.9, 6.44, 9.42], "Si103": [0.68, 2.85, 7.93], "Si104": [2.75, 7.46, 7.09], "Si105": [-0.1, 6.41, 11.7], "Si106": [10.93, 6.48, 2.76], "Si107": [3.11, 10.69, 3.06], "Si108": [4.08, 4.46, 3.64], "Si109": [2.93, 11.05, 11.85], "Si110": [10.71, 2.8, 3.18]}}, "gap_in_hse06_ev": 6.17, "gap_in_r2scan_ev": 4.92, "levels": [{"charges": "0/−1", "above_valence_edge_in_hse06_ev": 5.57, "below_conduction_edge_in_hse06_ev": 0.59, "above_valence_edge_in_r2scan_ev": 4.72}, {"charges": "−1/−2", "above_valence_edge_in_hse06_ev": 4.99, "below_conduction_edge_in_hse06_ev": 1.17, "above_valence_edge_in_r2scan_ev": 4.3}, {"charges": "0/−2", "above_valence_edge_in_hse06_ev": 5.28, "below_conduction_edge_in_hse06_ev": 0.88, "above_valence_edge_in_r2scan_ev": 4.51}], "vertical_levels": [{"from_charge": "−1", "to_charge": "0", "above_valence_edge_in_hse06_ev": 3.67, "below_conduction_edge_in_hse06_ev": 2.5}, {"from_charge": "−1", "to_charge": "−2", "above_valence_edge_in_hse06_ev": 6.57, "below_conduction_edge_in_hse06_ev": -0.4, "notes_on_hse06": ["Here it lies within the conduction band."]}, {"from_charge": "−2", "to_charge": "−1", "above_valence_edge_in_hse06_ev": 3.07, "below_conduction_edge_in_hse06_ev": 3.09}], "u_by_charge_in_hse06_ev": {"−1": -0.58}, "states_in_hse06": [{"charge": "0", "unpaired_electrons": 0, "lowest_of_the_charges_tried_at_fermi_levels": "below 5.28 eV", "unpaired_electrons_tried_in_either_method": [0], "starts": {"HSE06": 1, "r²SCAN": 2}, "largest_force_ev_per_angstrom": 0.043}, {"charge": "−1", "unpaired_electrons": 1, "carriers": "bound", "correction_included_in_hse06_ev": 0.12, "atoms_with_most_spin": [{"atom": "La5", "spin": 0.21, "bonds": "O at 2.42, O at 2.47, O at 2.52, O at 2.54, O at 2.62, O at 2.80, O at 3.03 Å"}, {"atom": "Si91", "spin": 0.19, "bonds": "O at 1.61, O at 1.64, O at 1.68, O at 1.69 Å"}, {"atom": "Si101", "spin": 0.14, "bonds": "O at 1.58, O at 1.60, O at 1.67, O at 1.70 Å"}], "other_minima": [{"uncorrected_energy_over_this_in_hse06_ev": 0.05, "unpaired_electrons": 1}, {"uncorrected_energy_over_this_in_hse06_ev": 0.31, "unpaired_electrons": 1}, {"uncorrected_energy_over_this_in_hse06_ev": 0.42, "unpaired_electrons": 1}, {"uncorrected_energy_over_this_in_hse06_ev": 0.62, "unpaired_electrons": 1}], "unpaired_electrons_tried_in_either_method": [1], "starts": {"HSE06": 6, "r²SCAN": 13}, "largest_force_ev_per_angstrom": 0.05, "relaxed_positions_of_atoms_that_moved_over_0.15_angstrom": {"O41": [8.52, 6.02, 8.28], "O77": [10.74, 8.4, 5.56], "Si91": [9.0, 6.0, 6.74]}}, {"charge": "−2", "unpaired_electrons": 0, "carriers": "bound", "lowest_of_the_charges_tried_at_fermi_levels": "above 5.28 eV", "correction_included_in_hse06_ev": 0.5, "trapped_pairs": [{"what": "a pair of electrons", "mainly_on": [{"atom": "Si91", "share": 0.22, "bonds": "O at 1.65, O at 1.69, O at 1.75, O at 1.76 Å"}, {"atom": "Si101", "share": 0.19, "bonds": "O at 1.62, O at 1.63, O at 1.70, O at 1.82 Å"}, {"atom": "O62", "share": 0.1, "bonds": "Si at 1.70, Si at 1.75, La at 2.42 Å"}, {"atom": "La5", "share": 0.1, "bonds": "O at 2.39, O at 2.46, O at 2.53, O at 2.57, O at 2.60, O at 2.86 Å"}]}], "unpaired_electrons_tried_in_either_method": [0], "starts": {"HSE06": 1, "r²SCAN": 19}, "largest_force_ev_per_angstrom": 0.01, "relaxed_positions_of_atoms_that_moved_over_0.15_angstrom": {"La5": [8.98, 8.36, 8.94], "La10": [5.58, 6.96, 6.18], "La11": [9.08, 8.8, 0.68], "La12": [8.61, 8.91, 4.84], "La18": [0.56, 9.46, 3.94], "O22": [8.7, 4.53, 6.22], "O27": [0.94, 4.88, 11.72], "O28": [10.77, 6.01, 10.24], "O33": [5.67, 11.34, 6.49], "O36": [10.78, 2.83, 8.08], "O39": [1.1, 7.51, 6.51], "O41": [8.46, 6.05, 8.31], "O45": [10.46, 8.0, 2.48], "O50": [10.36, 10.93, 7.44], "O52": [1.77, 11.48, 3.28], "O54": [10.82, 5.83, 1.13], "O57": [4.23, 11.11, 4.17], "O60": [7.3, 2.61, 5.42], "O62": [10.73, 5.81, 6.68], "O68": [7.93, 6.69, 5.58], "O77": [10.8, 8.32, 5.41], "O90": [1.1, 7.49, 11.74], "Si91": [9.02, 6.17, 6.77], "Si101": [10.99, 7.49, 6.8], "Si104": [2.6, 7.43, 7.11], "Si105": [0.04, 6.28, 11.62], "Si106": [11.04, 6.49, 2.62]}}]}